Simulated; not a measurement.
{"material": "amorphous SiO₂/largely crystalline HfO₂ with an oxide layer of 50% Ba and 50% Dy", "family": "dipole layers between amorphous silica and largely crystalline hafnia", "design": {"dopant": "Dy", "codopant": "Ba", "share": 50}, "added_cations_1e14_per_cm2": {"Ba": 3.63, "Dy": 3.63}, "method": "Learned potentials made this structure. NEP89 quenched the two films, and PET-MAD relaxed them, and then, with every mass set to 25 u, melted the middle of the stack at 5000 K, held it at 3200 K for 4.5 ps, cooled it to 1400 K in 9 ps and then to 100 K, and relaxed it. r²SCAN in our DFT code at 500 eV (PAW, Γ point, dipole correction) then relaxed it for up to 12 steps, towards 0.12 eV/Å. Atoms tagged 0 stayed where the potentials put them, and those tagged 2 moved as one body. The undoped stacks' and crystalline oxides' values were calculated beforehand in our DFT code, with the same PAW files. A threshold shift is the vacuum step of a blank, which is the same stack with a layer of HfO₂, less this stack's. The learned potential is poor for open 4f shells, so it melted Y in place of Dy, and only the DFT relaxation tells the two apart. There Dy is trivalent, with its 4f electrons held in the core, so their levels are left out of the gap.", "check_against_measurements": "This method missed its check: for six elements, differences between mean shifts were 0.32 V off, where 0.25 was allowed and predicting no change gives 0.44. That supports a large change's direction, and not its size. The other quantities are unchecked. No measured shift was compared for Ba. Measured with Dy alone, in other stacks: about −0.25 V from a 1 nm cap, of which an unknown share reached the interface (Van Elshocht et al., Journal of Vacuum Science and Technology B 27, 209, 2009).", "limits": "There is no silicon channel, gate metal or fixed charge, and the layer was put at the interface by hand. The potentials have no explicit long-range electrostatics. PET-MAD's energies favour large dipoles more than r²SCAN's do, so it probably exaggerates differences between layers. The slab's free faces can set its gap. The melt's height is fixed by an assumed volume for each oxide, which the added thickness mostly repeats.", "note": "This is one small glass. Its step scatters from glass to glass by 0.6 to 1.2 V, depending on the layer, so only the mean of many is a prediction. A state's shares are as our DFT code divides it among the atoms, and another division would give other shares.", "caution": "Some of these results are doubtful; see the notes after them.", "zero_of_the_shifts": "The blank only adds HfO₂ to HfO₂, which should shift nothing, yet its vacuum step lies 0.26 ± 0.05 V from that of the stack with no layer, for an unknown cause. So the zero of these shifts is unsure by about that much, and those from the blank were mostly more negative than the measured ones.", "threshold_shift_of_all_cells_V": {"mean": -0.98, "standard_error": 0.08, "cells": 128, "mean_from_the_stack_with_no_layer": -0.715}, "r2SCAN": {"vacuum_step_hafnia_less_silica_eV": -0.663, "slab_gap_eV": 4.226, "highest_filled_state_shares": {"O": 0.93, "Si": 0.02, "Hf": 0.01, "Dy": 0.01, "Ba": 0.03}, "lowest_empty_state_shares": {"O": 0.39, "Si": 0.0, "Hf": 0.61, "Dy": 0.0, "Ba": 0.0}, "threshold_shift_V": -1.018, "largest_force_left_eV_per_angstrom": 0.138, "dopants": {"Ba": {"effective_coordination_number": 5.79, "oxygen_bond_angstrom": 2.669, "share_of_its_oxygens_on_Si": 0.77, "share_of_its_oxygens_on_Hf": 0.36}, "Dy": {"effective_coordination_number": 5.65, "oxygen_bond_angstrom": 2.266, "share_of_its_oxygens_on_Si": 0.15, "share_of_its_oxygens_on_Hf": 0.95}}, "Si_O_Si_bridges": 42, "oxygens_on_one_Si": 12, "O_O_bonds": 0}, "structure_from_the_learned_potentials": {"cell_angstrom": [10.5, 10.5, 29.0], "elements": "O O Si O O Si O Si Si O O O Si O O O O O O O O O O Si O O O O O Si Si O Si Si O O O O Si O O O O Si Si O Si Si Si O O Si Si O Si O O O Si O O O Si O Si O O Si O O O Si O O Hf O O O Hf O Hf O O O O O O Hf O O Hf O O O O O Hf O Hf O Hf O Hf O Hf Hf O Hf Hf Hf O Hf O O Hf O O Hf O Hf O Hf O O O O O O O O Hf Hf O Hf O O O O Hf O Hf O O O O O Dy O Ba O Ba Ba Ba O Dy O Dy O O Dy O O", "tags": "101110010000011110111100011001100101111000100010100000101101001000011010121221211211122112111121122211222212222121212122112212211112111222211212111111111111111111", "positions_angstrom": [[5.931, 5.264, 12.494], [4.267, 9.809, 8.677], [2.428, 2.766, 10.453], [1.083, 2.374, 11.318], [9.475, 0.999, 12.317], [1.011, 0.326, 6.63], [6.202, 9.382, 6.756], [8.039, 0.341, 11.938], [4.406, 6.244, 7.098], [1.91, 1.123, 5.528], [3.037, 5.492, 7.489], [6.726, 3.792, 5.069], [10.164, 8.204, 6.517], [0.998, 6.59, 10.13], [7.478, 10.279, 13.358], [1.341, 0.197, 12.782], [8.722, 3.661, 11.227], [7.624, 4.59, 7.487], [2.295, 9.574, 10.423], [2.679, 8.594, 14.904], [3.572, 3.335, 11.376], [2.942, 1.428, 9.697], [8.337, 10.475, 7.747], [10.288, 6.881, 9.058], [7.386, 8.302, 8.795], [2.034, 3.883, 9.275], [8.331, 9.536, 10.995], [5.408, 3.419, 7.35], [9.9, 5.67, 8.052], [2.189, 9.509, 12.032], [6.189, 6.8, 12.821], [10.489, 1.35, 7.335], [3.357, 1.663, 6.055], [0.994, 6.534, 11.837], [8.288, 2.269, 6.415], [1.373, 8.135, 12.266], [10.111, 6.287, 12.59], [0.374, 1.281, 16.275], [7.838, 8.121, 10.351], [9.252, 4.658, 5.565], [2.946, 2.609, 7.336], [0.332, 9.541, 5.904], [3.655, 9.59, 12.726], [2.288, 4.052, 7.664], [7.985, 3.82, 6.097], [8.599, 2.178, 9.051], [7.79, 2.788, 10.33], [4.647, 9.438, 7.136], [2.84, 10.43, 9.169], [0.233, 6.815, 5.882], [1.908, 10.267, 7.854], [6.268, 4.406, 8.34], [8.918, 1.454, 7.653], [4.84, 5.424, 5.732], [0.192, 2.768, 15.553], [10.433, 8.205, 8.131], [2.186, 5.613, 12.327], [6.493, 3.714, 9.758], [7.622, 9.087, 7.41], [9.071, 7.113, 10.133], [4.16, 0.255, 6.283], [5.475, 5.844, 8.307], [0.455, 1.559, 12.552], [4.175, 7.852, 6.889], [10.364, 5.351, 6.52], [8.543, 8.26, 6.357], [1.026, 4.237, 6.663], [4.017, 8.625, 14.021], [6.717, 7.539, 11.397], [4.233, 2.712, 5.139], [7.183, 1.47, 11.154], [5.255, 3.833, 5.754], [8.394, 2.316, 18.457], [6.777, 0.884, 23.871], [6.825, 2.823, 19.839], [6.78, 4.384, 23.881], [1.526, 0.882, 23.872], [8.627, 10.11, 18.863], [2.822, 9.624, 23.502], [0.596, 9.743, 17.99], [6.765, 5.955, 19.575], [9.547, 2.632, 22.112], [6.045, 0.86, 20.18], [3.123, 9.649, 18.306], [3.663, 1.054, 16.49], [9.219, 7.884, 23.924], [6.825, 6.13, 21.919], [4.581, 0.886, 18.197], [5.575, 4.352, 20.285], [6.822, 9.634, 21.914], [1.684, 6.188, 19.746], [8.325, 8.879, 16.144], [2.661, 6.943, 17.951], [5.648, 7.824, 20.296], [6.826, 2.64, 21.917], [0.34, 6.02, 18.132], [7.167, 3.032, 16.632], [1.574, 6.128, 21.919], [2.824, 2.628, 23.505], [6.778, 7.885, 23.873], [7.024, 9.429, 19.764], [6.149, 4.031, 15.294], [8.073, 9.63, 23.498], [4.294, 9.626, 22.112], [0.16, 0.882, 22.398], [8.074, 2.63, 23.502], [0.407, 7.43, 15.944], [8.074, 6.131, 23.504], [2.823, 6.126, 23.507], [0.159, 7.881, 22.398], [3.967, 7.878, 23.929], [6.947, 9.904, 15.252], [3.972, 4.376, 23.931], [9.14, 3.229, 15.848], [5.408, 7.878, 22.402], [0.368, 7.983, 20.135], [4.296, 6.128, 22.119], [1.736, 6.065, 16.398], [1.526, 7.878, 23.874], [0.163, 4.381, 22.402], [3.218, 1.44, 19.526], [1.657, 9.51, 19.819], [9.219, 0.878, 23.923], [9.546, 9.632, 22.106], [3.589, 5.783, 15.604], [3.967, 0.873, 23.925], [1.576, 2.638, 21.918], [7.458, 4.933, 17.627], [0.426, 4.482, 20.348], [0.462, 0.768, 20.186], [4.261, 7.98, 18.743], [5.413, 4.38, 22.406], [5.445, 6.525, 18.046], [1.949, 2.932, 19.871], [5.74, 2.591, 18.098], [4.299, 2.63, 22.118], [1.572, 9.629, 21.915], [9.222, 4.379, 23.925], [5.408, 0.878, 22.399], [5.183, 9.026, 15.086], [10.014, 1.002, 18.34], [1.53, 4.381, 23.88], [7.131, 7.015, 14.124], [9.547, 6.131, 22.115], [0.614, 2.725, 18.418], [7.983, 7.563, 19.251], [5.74, 6.031, 15.952], [2.86, 4.595, 19.495], [4.036, 5.73, 10.708], [5.673, 9.55, 18.251], [9.74, 8.354, 13.904], [8.444, 4.526, 13.396], [3.536, 3.848, 13.904], [0.467, 2.471, 13.915], [9.56, 4.317, 18.55], [2.935, 7.882, 20.259], [9.606, 8.075, 17.815], [1.14, 4.075, 15.86], [8.093, 4.45, 20.1], [2.112, 10.139, 16.338], [4.671, 7.353, 13.204], [6.876, 1.127, 16.074]]}, "structure_after_r2SCAN": {"cell_angstrom": [10.5, 10.5, 29.0], "elements": "O O Si O O Si O Si Si O O O Si O O O O O O O O O O Si O O O O O Si Si O Si Si O O O O Si O O O O Si Si O Si Si Si O O Si Si O Si O O O Si O O O Si O Si O O Si O O O Si O O Hf O O O Hf O Hf O O O O O O Hf O O Hf O O O O O Hf O Hf O Hf O Hf O Hf Hf O Hf Hf Hf O Hf O O Hf O O Hf O Hf O Hf O O O O O O O O Hf Hf O Hf O O O O Hf O Hf O O O O O Dy O Ba O Ba Ba Ba O Dy O Dy O O Dy O O", "tags": "101110010000011110111100011001100101111000100010100000101101001000011010121221211211122112111121122211222212222121212122112212211112111222211212111111111111111111", "positions_angstrom": [[5.795, 5.265, 12.299], [4.267, 9.809, 8.677], [2.298, 2.722, 10.404], [0.875, 2.17, 10.999], [9.377, 0.927, 12.38], [1.011, 0.326, 6.63], [6.202, 9.382, 6.756], [7.895, 0.353, 11.978], [4.406, 6.244, 7.098], [1.91, 1.123, 5.528], [3.037, 5.492, 7.489], [6.726, 3.792, 5.069], [10.164, 8.204, 6.517], [1.016, 6.665, 10.134], [7.239, 10.346, 13.364], [1.321, 0.406, 12.862], [8.776, 3.567, 11.191], [7.624, 4.59, 7.487], [2.317, 9.743, 10.478], [2.716, 8.404, 14.788], [3.264, 3.32, 11.486], [3.026, 1.503, 9.611], [8.337, 10.475, 7.747], [10.288, 6.881, 9.058], [7.386, 8.302, 8.795], [1.988, 3.895, 9.253], [8.24, 9.532, 11.05], [5.408, 3.419, 7.35], [9.9, 5.67, 8.052], [2.141, 9.696, 12.084], [6.116, 6.793, 12.574], [10.489, 1.35, 7.335], [3.357, 1.663, 6.055], [1.001, 6.729, 11.859], [8.288, 2.269, 6.415], [1.258, 8.361, 12.245], [10.109, 6.442, 12.561], [0.544, 1.702, 15.872], [7.839, 8.131, 10.321], [9.252, 4.658, 5.565], [2.946, 2.609, 7.336], [0.332, 9.541, 5.904], [3.574, 9.774, 12.86], [2.288, 4.052, 7.664], [7.985, 3.82, 6.097], [8.599, 2.178, 9.051], [7.775, 2.769, 10.317], [4.647, 9.438, 7.136], [2.86, 10.486, 9.16], [0.233, 6.815, 5.882], [1.908, 10.267, 7.854], [6.268, 4.406, 8.34], [8.918, 1.454, 7.653], [4.84, 5.424, 5.732], [0.306, 3.203, 15.196], [10.433, 8.205, 8.131], [2.23, 5.914, 12.421], [6.5, 3.709, 9.75], [7.622, 9.087, 7.41], [9.08, 7.132, 10.127], [4.16, 0.255, 6.283], [5.475, 5.844, 8.307], [0.315, 1.66, 12.419], [4.175, 7.852, 6.889], [10.364, 5.351, 6.52], [8.543, 8.26, 6.357], [1.026, 4.237, 6.663], [4.049, 8.573, 13.898], [6.652, 7.474, 11.175], [4.233, 2.712, 5.139], [7.108, 1.476, 11.121], [5.255, 3.833, 5.754], [8.474, 2.763, 18.118], [6.888, 1.405, 23.392], [6.894, 3.332, 19.391], [6.892, 4.904, 23.402], [1.637, 1.402, 23.393], [8.75, 10.588, 18.415], [2.933, 10.145, 23.024], [0.75, 10.267, 17.587], [6.91, 6.455, 19.174], [9.659, 3.152, 21.633], [6.08, 1.328, 19.695], [3.257, 10.073, 17.747], [3.725, 1.393, 15.93], [9.33, 8.404, 23.445], [6.937, 6.651, 21.44], [4.616, 1.335, 17.682], [5.676, 4.875, 19.825], [6.933, 10.154, 21.435], [1.805, 6.65, 19.264], [8.233, 9.065, 15.968], [2.81, 7.336, 17.507], [5.726, 8.414, 19.817], [6.938, 3.161, 21.438], [0.464, 6.498, 17.655], [7.274, 3.357, 16.293], [1.685, 6.648, 21.44], [2.935, 3.148, 23.026], [6.889, 8.406, 23.394], [7.126, 9.942, 19.293], [6.237, 4.266, 14.953], [8.185, 10.151, 23.019], [4.405, 10.147, 21.633], [0.271, 1.402, 21.919], [8.186, 3.15, 23.023], [0.488, 8.159, 15.682], [8.186, 6.651, 23.026], [2.934, 6.646, 23.028], [0.27, 8.401, 21.92], [4.079, 8.398, 23.45], [6.769, 10.102, 15.368], [4.083, 4.897, 23.452], [9.272, 3.624, 15.618], [5.52, 8.399, 21.923], [0.52, 8.508, 19.654], [4.408, 6.649, 21.64], [1.914, 6.66, 15.853], [1.637, 8.398, 23.396], [0.274, 4.902, 21.923], [3.2, 1.8, 19.013], [1.844, 10.048, 19.354], [9.33, 1.399, 23.444], [9.657, 10.152, 21.627], [3.765, 6.016, 15.318], [4.078, 1.393, 23.446], [1.688, 3.158, 21.439], [7.52, 5.334, 17.209], [0.533, 4.977, 19.861], [0.556, 1.302, 19.739], [4.379, 8.435, 18.239], [5.524, 4.901, 21.927], [5.6, 6.995, 17.674], [2.016, 3.407, 19.396], [5.754, 3.043, 17.674], [4.41, 3.151, 21.639], [1.684, 10.149, 21.436], [9.333, 4.9, 23.446], [5.519, 1.399, 21.92], [5.182, 8.89, 15.018], [10.133, 1.492, 17.914], [1.641, 4.901, 23.401], [7.11, 7.043, 13.822], [9.658, 6.651, 21.636], [0.7, 3.232, 17.928], [8.098, 8.074, 18.932], [5.888, 6.3, 15.661], [2.976, 5.039, 19.064], [3.853, 5.662, 10.631], [5.852, 10.048, 17.617], [9.479, 8.565, 13.712], [8.44, 4.702, 13.202], [3.724, 3.831, 13.978], [0.356, 2.82, 13.557], [9.654, 4.806, 18.048], [3.064, 8.392, 19.762], [9.791, 8.546, 17.55], [1.244, 4.517, 15.396], [8.212, 4.94, 19.653], [2.097, 10.416, 15.825], [4.657, 7.501, 12.853], [6.981, 1.471, 15.785]]}, "notes_on_the_results": {"known_limit": "Where our DFT code holds a lanthanide's 4f shell in the core, it uses pslibrary's PAW files with an added f projector. That projector was set by agreement with VASP, so a repeat in VASP isn't wholly independent. "}, "run_times": ["melt and quench of 2 cells with the learned potential PET-MAD, 64 runs (162 atoms): 2,044 to 5,319 s each on 4 vCPUs (AMD EPYC, Intel Xeon).", "r²SCAN relaxation in our DFT code, 128 runs (162 atoms): 120 to 1,355 s each on 16 vCPUs (AMD EPYC, Intel Xeon).", "HSE06 single point in our DFT code, 4 runs (162 atoms): 487 to 841 s each on 16 vCPUs (AMD EPYC)."]}